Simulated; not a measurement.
{"formula": "YFeNiP2", "space_group": "I-4m2", "property": "magnetocrystalline anisotropy and orbital moments", "method": {"name": "r²SCAN with spin–orbit coupling, in the projected form, by second variation, summed by tetrahedra", "program": "dft", "known_error": "On 20 ferromagnetic metals in our tests, given their measured structures and orders, it had the measured easy direction for 16 and the anisotropy constant within a factor of two for 10, but another order can reverse its sign. r²SCAN has no unique form for spins that can tilt. On 60 random magnets with small cells, in the DFT code but with smearing, older PAW data and coarser k-meshes, the spin–orbit part in its multicollinear form, which we trust less, differed from the projected form's by a median of 21%, and had the other sign for 6. In the projected form, second variation came within 10% of self-consistent runs for 56 of the 58 of those that had both."}, "notes": ["The anisotropy field is 2K/M, the magnetic hardness is √(K/μ₀M²), and the bound on the energy product is for a coercivity as large as that field.", "The anisotropy is for 0 K, and includes the dipolar energy. We haven't tested the orbital moments against measurements.", "The remaining notes are on the crystal's structure and ground state.", "r²SCAN puts the magnetic metals Cr, Fe and Co too low in energy beside many of their compounds, so one that has been made can seem unstable, most of all where that element is among its competing phases.", "r²SCAN can give a metal moments that are too large, or that the real one lacks, and can choose the wrong order."], "caution": "The crystal's structure or ground state is in some doubt; see the notes after the results.", "values": {"anisotropy_constant_MJ_per_m3": 0.23, "anisotropy_energy_meV_per_magnetic_atom": 0.1, "easy_axis": "c", "direction_is_clear_of_the_k_point_error": true, "anisotropy_field_T": 1.9, "magnetic_hardness_parameter": 1.79, "bound_on_the_energy_product_kJ_per_m3": 18, "spin_magnetisation_T": 0.3, "orbital_moments_μB": {"spins along c": {"Y": -0.005, "Fe": 0.034, "Ni": 0.011}, "spins along a": {"Y": -0.007, "Fe": 0.031, "Ni": 0.003}}}, "structure": {"cell": {"a": 3.861, "c": 9.447}, "sites": [["Y", "2a", 0, 0, 0], ["Fe", "2c", 0, 0.5, 0.25], ["Ni", "2d", 0, 0.5, 0.75], ["P", "4e", 0, 0, 0.3724]], "relaxed_in": "r²SCAN", "starting_structure": "a calculated one from the Open Quantum Materials Database"}, "ground_state": {"method": "r²SCAN", "program": "dft", "energy_above_hull_meV_per_atom": 41, "magnetic_order": "ferromagnetic", "kind_of_order_is_decided_in_this_method": false}, "notes_on_the_results": {"notes": ["Spin–orbit coupling is added to the collinear state by second variation. In r²SCAN the spin moments within atomic spheres are Fe 1.64, Ni 0.24 μB.", "The easy axis is c. Spins at right angles to it, along a, cost 0.100 meV per magnetic atom more, so K = 0.227 MJ/m³, to within about 0.007 from the k-points and how they are summed.", "In meV per magnetic atom, the energy along a less that along c is made of +0.103 from spin–orbit coupling in second variation with smearing, +0.005 from removing the smearing and −0.008 from the dipolar fields between the atoms (without a sample's shape). Half the change in each element's spin–orbit energy is Y +0.013, Fe +0.116, Ni −0.029, P +0.002. That splits what two elements cause together equally between them, and would add up to the first part if second order were exact.", "Orbital moments are means over a site's atoms, projected on orthogonalised (Löwdin) atomic orbitals, in second variation, and positive where parallel to the atom's spin.", "The dipolar part is summed over the spin density of the run without spin–orbit coupling. It leaves out each atom's field on itself, taking an atom to be all the points that lie nearest to it.", "In its projected form, r²SCAN sees the spin density only along the direction that is being tested, so a tilt of the spins away from that direction has no exchange field.", "The finest k-mesh has 4,096 points. The directions' energies are summed on it by tetrahedra, which have no smearing but converge more slowly with the k-mesh. The density, the spin and orbital moments and the elements' shares have a Gaussian smearing of 0.1 eV. The PAW data and the cutoff, of 561 eV, are the defaults of the DFT code.", "The remaining notes are on the crystal's structure and ground state.", "The magnetic order is undecided, since the lowest states are too close to rank with confidence."]}, "run_times": {"this_property": ["r²SCAN single point (5 atoms, 512 k-points, spin-polarised): 18 s on 4 vCPUs (Intel Xeon).", "NumPy and SciPy, dipolar sum over the spin density: 3 s on 4 vCPUs (Intel Xeon).", "r²SCAN single point with force-theorem magnetic anisotropy, continued from the converged state, 2 runs (5 atoms, 512 k-points, spin-polarised): 31 s and 89 s (4,096-point k-mesh for the non-self-consistent bands) on 4 vCPUs (Intel Xeon).", "Together these used 9.4 vCPU-minutes."]}}